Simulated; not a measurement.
{"property": "binding energies and charge levels of a defect pair", "host": "zinc-blende GaSb", "formula": "GaSb", "space_group": "F-43m", "defect": "Te on a site of Sb next to Zn on a site of Ga", "symbol": "Te_Sb–Zn_Ga", "method": "The defects' values and the gaps are calculated by DFT, and not measured. The main ones are the hybrid HSE06's, with r²SCAN's beside them where those were obtained. The program is the DFT code, a plane-wave PAW code, at 420 eV, with one mean-value k-point in each supercell. In every functional the cell is held at r²SCAN's lattice, and the host's sites and the distances between them are r²SCAN's. At each charge r²SCAN relaxed many starts in the small cell (sites, bonds made or broken, spins and random moves), and the best of those in the main cell. HSE06 then relaxed the best few at the charges that might be stable, with further starts where a carrier might settle on one atom. In the main cell the lowest states' energies add r²SCAN's change from that k-point to a 2×2×2 mesh. Charged cells have Kumagai and Oba's correction (Phys. Rev. B 89, 195205), by our own code, with the static permittivity. Band edges are the perfect crystal's in the same functional, a hybrid's from a coarse mesh plus r²SCAN's change to a fine one, and they aren't shifted to the measured gap. As a check of the size, r²SCAN's lowest structures were relaxed again in the large cell. There is no spin–orbit coupling, dispersion term or vibrational energy. Each run's spin is collinear and fixed. Open shells with no net spin were tried only on dangling bonds in a covalent crystal, or where some moments had turned over by themselves. Holes on separate anions were mostly tried only with parallel spins, so their net spin is undecided.", "known_error": "Against 60 measured levels of pairs, most of them in Si and none a deep one in an oxide, this method's HSE06 missed by 0.09 eV on average and by at most 0.42, so close levels or spins may be in the wrong order, and 14 of the 60 came out metastable or at or beyond a band's edge. Against 18 measured binding energies HSE06 missed by 0.21 eV on average and by at most 0.74, nearly always binding too strongly. Other functionals' values weren't checked against measurements. Levels in wide-gap oxides and nitrides are probably less sure, since they move with the share of exact exchange. The large cell moved about 95% of r²SCAN's levels and bindings by 0.09 eV or less, though it tends to move a layered host's further. Searching 61 defects again, with three times the random moves, found a lower state in HSE06 for 5 of them, by 0.2 to 0.5 eV, and at 7 of 183 stable charges.", "definitions": "The two parts are nearest neighbours of their kinds of site, and an interstitial lies beside its partner or on an atom beside it. A binding energy is the separate parts' energy less the pair's, so it's positive where they attract. At a fixed charge the parts share it in the cheapest way that their counted states allow, which may leave a hole (h⁺) or an electron (e⁻) to the crystal. At a given Fermi level each has its own stable charge, and electrons come and go at that level. A neutral defect is the lowest of its neutral state and its charged ones with their carriers given to the crystal, at the band's edge or self-trapped. Each charge has the lowest sites, shape and spin that were found for it, so a level may join states on unlike sites. Levels are thermodynamic. Stable charges, structures and unlabelled values are HSE06's. A level at or just beyond an edge is of a localised state, and may lie inside the real gap, above all where HSE06's is too narrow. Another functional's values are for the same charges, from its own valence band, and may lie outside its own gap. They're left out where no such state was obtained in it, or its lowest isn't counted. A state isn't counted if a carrier has over 30% of its weight spread on the far half of the atoms, so shallow, hydrogen-like levels are missing, and such a donor or acceptor shows as charged across the gap. Nor is one in which the host breaks down at an extreme charge, by joining its anions with more holes than the parts bring or by further atoms leaving their sites, though most that have a milder charge's shape do count, as do most pairs with v_O at +2. Such states weren't searched in full. A state's energy is its cell's less the perfect cell's, with its electrons exchanged at the valence band's top and no reservoir for its atoms. Its nearest atoms are in Å from its middle. An atom's moment is the spin in its share of the cell, which can be a neighbour's dangling bond's. A small v is a vacancy.", "notes_with_values_in_HSE06_unless_they_name_another_method": [], "band_gap_eV": {"HSE06": 0.76, "r2SCAN": 0.41}, "binding_energies": {"at_fixed_charge": [{"reaction": "Te_Sb(+1) + Zn_Ga(-1) → Te_Sb–Zn_Ga(0)", "binding_eV": {"HSE06": 0.43, "r2SCAN": 0.41, "r2SCAN_in_the_large_cell": 0.41}}], "by_fermi_level_in_HSE06": [{"fermi_level": "the valence band's top", "reaction": "Te_Sb(+1) + Zn_Ga(-1) → Te_Sb–Zn_Ga(0)", "binding_eV": {"HSE06": 0.43}}, {"fermi_level": "mid-gap", "reaction": "Te_Sb(+1) + Zn_Ga(-1) → Te_Sb–Zn_Ga(0)", "binding_eV": {"HSE06": 0.43}}, {"fermi_level": "the conduction band's bottom", "reaction": "Te_Sb(+1) + Zn_Ga(-1) → Te_Sb–Zn_Ga(0)", "binding_eV": {"HSE06": 0.43}}], "between_neutral_defects_in_HSE06": {"binding_eV": {"HSE06": 1.18}, "with_their_carriers_in_the_crystal": ["Te_Sb(+1)", "Zn_Ga(-1)"]}, "further_apart_in_r2SCAN": {"charge": 0, "about": "Some pairings beyond nearest neighbours, on the nearest pair's kinds of site, each relaxed once at its spin, with no search. A negative energy means that it's bound more strongly.", "pairings": [{"sites_apart_Å": 5.09, "energy_above_the_nearest_pair_eV": {"r2SCAN": 0.23}}]}}, "stable_charges_in_HSE06": [0], "charge_transition_levels": [], "parts_alone": {"Te_Sb": {"stable_charges_in_HSE06": [1], "charge_transition_levels": []}, "Zn_Ga": {"stable_charges_in_HSE06": [-1], "charge_transition_levels": []}}, "states": [{"method": "HSE06, with r²SCAN's change to the finer mesh in its energy", "charge": 0, "stable_for_fermi_levels_eV": [0.0, 0.76], "net_spin_μB": 0, "structure": "One Zn lies on a 4-fold site of Ga, with 3 Sb at 2.62 Å and 1 Te at 2.75 Å. One Te lies on a 4-fold site of Sb, with 3 Ga at 2.73 Å and 1 Zn at 2.75 Å. Those two atoms are 2.75 Å apart.", "energy_eV": {"HSE06": -31.346}, "of_which_Kumagai_Oba_correction_eV": 0, "nearest_atoms": ["Zn -0.79 -0.79 -0.79", "Te 0.79 0.79 0.79", "Sb 0.78 -2.27 -2.28", "Sb -2.28 -2.27 0.78", "Sb -2.27 0.78 -2.27", "Ga 2.36 -0.79 2.36", "Ga -0.79 2.36 2.36", "Ga 2.36 2.36 -0.79"]}], "search": {"charges_tried": [-2, -1, 0, 1, 2], "r2SCAN_relaxations_in_the_small_cell": 200, "r2SCAN_relaxations_in_the_main_cell": 12, "HSE06_relaxations": 1}, "host_crystal": {"lattice": "relaxed in r²SCAN", "primitive_cell_Å": ["3.0663 -3.0663 0.0000", "-3.0662 0.0000 -3.0659", "3.0663 3.0663 0.0000"], "atoms_Å": ["Ga 3.0663 3.0663 0.0000", "Sb 1.5332 -1.5332 -1.5330"], "static_permittivity_in_r2SCAN_xx_yy_zz": [16.8, 16.8, 16.8], "supercells": {"small": {"atoms": 64, "nearest_image_Å": 12.3}, "main": {"atoms": 216, "nearest_image_Å": 18.4, "matrix": [[3, 6, 3], [3, 0, 3], [3, 0, -3]], "k_point": [0.23, -0.23, -0.25]}, "large": {"atoms": 384, "nearest_image_Å": 24.5}}}, "run_times": ["search of many r²SCAN relaxations, four at a time, in the small cell, 9 runs (64 atoms): 487 to 2,766 s each on 16 vCPUs (AMD EPYC).", "r²SCAN relaxation, in the main cell, 14 runs: 6 to 25 s each on one H100.", "HSE06 band edges, in the primitive cell (2 atoms): 10 s on 32 vCPUs (AMD EPYC).", "r²SCAN band edges, in the primitive cell, 2 runs (2 atoms): 6 to 26 s each on 32 vCPUs (AMD EPYC).", "HSE06 relaxation, in the main cell, 2 runs: 19 to 23 s each on one H100.", "r²SCAN single point, in the main cell on 2×2×2 k-points, 7 runs: 13 to 14 s each on one H100.", "r²SCAN single point, in the main cell: 6 s on one H100.", "r²SCAN relaxation, in the large cell, 2 runs: 14 to 17 s each on one H100."]}